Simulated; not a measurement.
{"formula": "MgAu4Zn2In", "space_group": "R-3m", "property": "Bader charges", "method": {"name": "r²SCAN, with Bader's analysis of the density", "program": "our DFT code", "known_error": "In our tests on over 100 crystals, our DFT code's and VASP's mean charges of an element differed by 0.01 e in the median, and by about 0.3 e at most, in perchlorates, where our DFT code's match a calculation with all the electrons."}, "notes": ["Sites are numbered by element in the order of the structure's list, and are given only where an element's atoms differ by 0.05 e or more.", "A Bader charge is not an oxidation state: in a salt it's usually smaller, and in an alloy it also counts how the atoms share the space.", "Our own script averages the atoms' charges, and gives any maximum of the density on a bond between two like atoms of a non-metal or metalloid to those atoms.", "Electrons between the atoms, as in an electride, count as an atom's unless the density has a maximum there.", "The values leave out spin–orbit coupling."], "values": {"mean_charges_e": {"Mg": 1.64, "Au": -0.88, "Zn": 0.54, "In": 0.8}, "charges_of_unlike_sites_e": {"Au1": -0.82, "Au2": -0.94}, "mean_basin_volumes_Å3": {"Mg": 5.4, "Au": 22.8, "Zn": 12.6, "In": 16.0}}, "structure": {"cell": {"a": 4.546, "c": 23.061}, "sites": [["Mg", "3a", 0, 0, 0], ["Au", "6c", 0, 0, 0.1191], ["Au", "6c", 0, 0, 0.3737], ["Zn", "6c", 0, 0, 0.2551], ["In", "3b", 0, 0, 0.5]], "relaxed_in": "r²SCAN", "starting_structure": "a calculated one from the Alexandria database"}, "ground_state": {"method": "r²SCAN", "program": "our DFT code", "energy_above_hull_meV_per_atom": 58, "magnetic_order": "none"}, "run_times": {"this_property": ["Our DFT code, r²SCAN single point with Bader charges (8 atoms, 864 k-points): 29 s on 4 vCPUs (AMD EPYC)."]}}